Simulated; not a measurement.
{"material": "amorphous Mg₂Ta₂O₇ on monolayer WS₂", "family": "amorphous insulators on monolayer channels", "design": {"channel": "WS2", "host": "Ta", "guest": "Mg", "share": 0.5, "nitrogen": 0}, "what": "one periodic stack of amorphous Mg₂Ta₂O₇ and monolayer WS₂, with two interfaces", "formula": "Mg22Ta22W12H8O81S24", "method": "A stack is periodic, with one perfect trigonal prismatic sheet of 12 formula units between the two faces of a film of the insulator. The film was melted and quenched alone by the learned potential PET-MAD, with every mass set to 25 u, and four hydrogens on each face, which extra anions balance (two H₂O in an oxide). Restraints kept it within 21 Å, the anions apart, and each hydrogen on an anion near its face. That potential, with D3's dispersion, laid the sheet on the film and set the stack's height. Then r²SCAN+rVV10 relaxed its atoms for up to about eight steps at Γ, and r²SCAN at one other k-point lined up the sheet and the film's middle by the potentials at their atoms. The insulator's edges are medians over 6 cells of the glass alone, which PET-MAD quenched and r²SCAN relaxed. They are from PBE0 with 1/ε∞ of exact exchange, in one snapshot of PET-MAD's zero-point and 300 K vibrations. The sheet is cut from the 2H crystal, as r²SCAN+rVV10 relaxes that. Its edges are the free sheet's in HSE06, each moved as spin–orbit coupling moves r²SCAN's. The code is our DFT code, but for the crystal, the spin–orbit shifts and the glass's ε∞, which are VASP's.", "check_against_measurements": {"summary": "This method failed its check, against 20 barriers for holes by photoemission on MoS₂ and WS₂ of one or more layers. A change of insulator was 1.31 eV off (root mean square), where 0.5 was allowed and predicting no change gives 1.28. The values were 1.0 eV off, and the worst, one each of TiO₂ and ZnO, 2.5 eV. Three changes of channel on silica were 0.95 eV off, against 0.57. Six conduction edges by internal photoemission were from 0.4 eV too low to 1.4 eV too high. These figures are from before hydrogen was tethered to the anions in the melt. The channel's gap, which the barrier for electrons subtracts, is unchecked, as are the density, the permittivity and the bonds.", "properties": {}}, "caveats": ["The barriers rest on the dipoles of the film's faces, which the potential and the assumed amount of hydrogen set, and the standard errors leave that out. The potential feels no long-range field, and nothing keeps a film unpolarised. So a stack's barriers are for the film's middle, between faces whose own can differ by 2 eV. An insulator that is grown on a sheet may meet it quite differently, and its screening of the sheet's gap isn't included.", "A stack has a gap if r²SCAN gives it over 0.3 eV at its one k-point. The others are averaged in, and the mean is unsound if they are the majority.", "By our own rule, a cell is partly crystallised if its cations' strongest Bragg peak is over half a perfect crystal's. Glassy ones have 0.15 to 0.4 of it, and some lie between.", "The hybrid's gaps of these glasses can miss those of real films by about 2 eV either way. Silica's is 9.9 eV against a measured 8.9 (Afanas'ev and Stesmans, 2000).", "The quick quench leaves defects in some films, such as molecules of water, or silicon with under four anions."], "this_stack": {"electron_barrier_ev": 1.616, "hole_barrier_ev": 2.587, "r2scan_gap_at_one_k_point_ev": 2.504}, "mean_of_all_stacks": {"electron_barrier_ev": 1.782, "hole_barrier_ev": 2.42, "percent_with_a_gap": 100.0}, "partly_crystallised": false, "strongest_bragg_peak_of_the_cations": 0.279, "closest_pair_across_without_hydrogen": {"atoms": "S–O", "angstrom": 3.22}, "hydrogens_on_no_anion": 0, "oxygens_with_two_or_more_hydrogens": 2, "quench_ps": 15.0, "structure_from_learned_potential": {"lattice_angstrom": [[10.97, 0.0, 0.0], [-5.485, 9.5, 0.0], [0.0, 0.0, 25.894]], "sites_fractional": [["W", 0.1545, 0.662, 0.0635], ["S", 0.8218, 0.3298, 0.0025], ["S", 0.8202, 0.3278, 0.1234], ["W", 0.3208, 0.9952, 0.0627], ["S", 0.9884, 0.6627, 0.0031], ["S", 0.9883, 0.6627, 0.124], ["W", 0.1544, 0.1625, 0.0632], ["S", 0.8211, 0.8279, 0.0037], ["S", 0.8215, 0.83, 0.1231], ["W", 0.321, 0.4958, 0.0634], ["S", 0.9886, 0.1628, 0.0025], ["S", 0.9864, 0.1618, 0.1228], ["W", 0.4877, 0.8285, 0.0628], ["S", 0.1551, 0.4962, 0.0029], ["S", 0.1543, 0.4954, 0.1239], ["W", 0.488, 0.3295, 0.0627], ["S", 0.1539, 0.9955, 0.0029], ["S", 0.1553, 0.9965, 0.1235], ["W", 0.6536, 0.6616, 0.0635], ["S", 0.3211, 0.3292, 0.0029], ["S", 0.3215, 0.3291, 0.1234], ["W", 0.8215, 0.9962, 0.0625], ["S", 0.4881, 0.6618, 0.003], ["S", 0.4879, 0.6633, 0.1236], ["W", 0.6552, 0.1627, 0.0623], ["S", 0.3208, 0.8285, 0.0027], ["S", 0.3222, 0.8302, 0.1233], ["W", 0.822, 0.4958, 0.0634], ["S", 0.4876, 0.1626, 0.0023], ["S", 0.488, 0.1621, 0.1219], ["W", 0.9888, 0.8286, 0.0636], ["S", 0.6552, 0.4962, 0.003], ["S", 0.6547, 0.4958, 0.1234], ["W", 0.988, 0.3295, 0.063], ["S", 0.6545, 0.9953, 0.0022], ["S", 0.6554, 0.996, 0.122], ["Mg", 0.9661, 0.7053, 0.3017], ["Ta", 0.0047, 0.4495, 0.7326], ["O", 0.3812, 0.2552, 0.5343], ["Ta", 0.3237, 0.2826, 0.7325], ["O", 0.4658, 0.2339, 0.7483], ["Mg", 0.3692, 0.5722, 0.677], ["O", 0.8889, 0.5196, 0.4753], ["O", 0.4992, 0.6174, 0.5361], ["O", 0.8476, 0.4816, 0.768], ["O", 0.6605, 0.2291, 0.4192], ["Ta", 0.6362, 0.534, 0.6303], ["O", 0.6838, 0.5255, 0.3103], ["O", 0.753, 0.5428, 0.579], ["Mg", 0.3689, 0.75, 0.4252], ["Ta", 0.161, 0.0421, 0.3443], ["O", 0.2024, 0.4524, 0.2641], ["O", 0.226, 0.2626, 0.6688], ["O", 0.4357, 0.4776, 0.7294], ["O", 0.4661, 0.6364, 0.434], ["O", 0.7973, 0.7822, 0.5223], ["O", 0.5154, 0.5404, 0.2453], ["O", 0.5106, 0.2974, 0.2286], ["O", 0.9219, 0.8267, 0.891], ["O", 0.8278, 0.3142, 0.6932], ["O", 0.8658, 0.2361, 0.4921], ["O", 0.0864, 0.998, 0.4165], ["O", 0.0727, 0.1206, 0.5958], ["O", 0.9851, 0.0194, 0.3251], ["Ta", 0.5067, 0.1025, 0.3764], ["O", 0.4113, 0.7657, 0.2619], ["O", 0.1566, 0.8854, 0.3165], ["O", 0.4407, 0.426, 0.6205], ["Ta", 0.3792, 0.0208, 0.7323], ["O", 0.3692, 0.9363, 0.7932], ["Mg", 0.3119, 0.7467, 0.764], ["O", 0.9186, 0.3014, 0.2802], ["Ta", 0.8494, 0.8133, 0.8244], ["Ta", 0.2218, 0.8134, 0.5177], ["O", 0.2008, 0.2381, 0.7841], ["Ta", 0.0934, 0.0285, 0.6553], ["O", 0.1188, 0.3278, 0.3616], ["O", 0.3815, 0.7089, 0.6257], ["Mg", 0.1914, 0.6912, 0.6433], ["O", 0.8676, 0.7321, 0.2452], ["O", 0.6394, 0.9232, 0.508], ["O", 0.297, 0.0096, 0.5025], ["O", 0.1145, 0.7222, 0.5766], ["O", 0.6506, 0.7033, 0.6387], ["O", 0.4228, 0.4664, 0.3399], ["Mg", 0.691, 0.3741, 0.4757], ["Ta", 0.8739, 0.6412, 0.7305], ["O", 0.8708, 0.9849, 0.8101], ["O", 0.1944, 0.3655, 0.5547], ["Mg", 0.7923, 0.9408, 0.3643], ["O", 0.0962, 0.2022, 0.2334], ["O", 0.6618, 0.684, 0.8281], ["O", 0.5912, 0.1827, 0.5118], ["Ta", 0.578, 0.9429, 0.2646], ["O", 0.0069, 0.6352, 0.6884], ["O", 0.6849, 0.7559, 0.3291], ["O", 0.1727, 0.4651, 0.45], ["O", 0.5546, 0.254, 0.3278], ["Mg", 0.4929, 0.8629, 0.6754], ["O", 0.9623, 0.8452, 0.636], ["Mg", 0.7085, 0.6238, 0.3781], ["O", 0.8121, 0.0814, 0.4147], ["Ta", 0.4992, 0.3717, 0.2953], ["Mg", 0.7893, 0.8744, 0.6731], ["Ta", 0.4418, 0.1152, 0.5603], ["O", 0.698, 0.2052, 0.8037], ["O", 0.0363, 0.8157, 0.5012], ["O", 0.219, 0.0483, 0.7151], ["O", 0.0773, 0.6175, 0.2949], ["Ta", 0.6933, 0.7028, 0.2613], ["O", 0.01, 0.0793, 0.499], ["Ta", 0.9458, 0.9074, 0.4708], ["Ta", 0.2741, 0.2732, 0.5892], ["O", 0.9798, 0.3013, 0.7708], ["O", 0.6883, 0.9772, 0.6503], ["O", 0.1268, 0.6004, 0.7857], ["O", 0.7319, 0.026, 0.3093], ["O", 0.973, 0.7606, 0.7879], ["O", 0.6774, 0.8542, 0.2306], ["O", 0.5077, 0.9589, 0.4231], ["Ta", 0.6932, 0.0841, 0.4671], ["O", 0.7753, 0.8124, 0.4261], ["O", 0.181, 0.7462, 0.4407], ["O", 0.9699, 0.4425, 0.382], ["O", 0.9654, 0.0429, 0.6992], ["O", 0.3012, 0.8483, 0.6953], ["Mg", 0.9268, 0.1294, 0.2797], ["Mg", 0.9268, 0.7255, 0.5681], ["O", 0.4611, 0.9666, 0.3215], ["Ta", 0.9978, 0.5987, 0.4198], ["Mg", 0.3845, 0.5866, 0.2881], ["O", 0.5623, 0.0805, 0.7068], ["O", 0.8697, 0.2254, 0.5985], ["O", 0.3385, 0.0908, 0.3949], ["Mg", 0.6714, 0.3057, 0.7403], ["O", 0.328, 0.7208, 0.5073], ["O", 0.575, 0.0774, 0.2215], ["O", 0.3953, 0.926, 0.5688], ["Mg", 0.9792, 0.29, 0.4249], ["Mg", 0.4861, 0.7944, 0.561], ["O", 0.3151, 0.323, 0.4339], ["O", 0.2907, 0.1988, 0.3061], ["O", 0.1638, 0.5117, 0.6912], ["Mg", 0.9847, 0.2119, 0.5452], ["Ta", 0.0693, 0.4445, 0.3105], ["O", 0.7723, 0.7471, 0.7332], ["Mg", 0.2682, 0.1431, 0.461], ["Mg", 0.2972, 0.5278, 0.5101], ["Mg", 0.2719, 0.778, 0.3092], ["O", 0.912, 0.6745, 0.3787], ["Ta", 0.2934, 0.4524, 0.3974], ["Mg", 0.0, 0.1373, 0.7682], ["O", 0.6975, 0.4882, 0.6926], ["O", 0.6426, 0.5278, 0.4539], ["O", 0.2882, 0.0967, 0.6131], ["Mg", 0.5732, 0.6588, 0.7614], ["Ta", 0.6248, 0.6747, 0.4812], ["O", 0.2906, 0.6276, 0.3565], ["O", 0.4635, 0.734, 0.7326], ["O", 0.5873, 0.196, 0.6135], ["Ta", 0.7298, 0.167, 0.6437], ["H", 0.1447, 0.3088, 0.24], ["H", 0.5587, 0.1572, 0.2247], ["H", 0.1658, 0.1796, 0.246], ["H", 0.5158, 0.3485, 0.1977], ["H", 0.794, 0.2217, 0.8033], ["H", 0.8892, 0.8249, 0.9259], ["H", 0.0757, 0.6258, 0.8096], ["H", 0.6359, 0.1057, 0.8089]]}, "structure_after_r2scan": {"lattice_angstrom": [[10.97, 0.0, 0.0], [-5.485, 9.5, 0.0], [0.0, 0.0, 25.894]], "sites_fractional": [["W", 0.1094, 0.6209, 0.0562], ["S", 0.7761, 0.2875, 0.9953], ["S", 0.7757, 0.2874, 0.1167], ["W", 0.2759, 0.9543, 0.0562], ["S", 0.9432, 0.6212, 0.9955], ["S", 0.9427, 0.6207, 0.1169], ["W", 0.1091, 0.121, 0.0564], ["S", 0.7763, 0.7875, 0.9953], ["S", 0.7755, 0.7871, 0.1165], ["W", 0.2761, 0.4544, 0.0561], ["S", 0.943, 0.1211, 0.9954], ["S", 0.9411, 0.1201, 0.1166], ["W", 0.4425, 0.7874, 0.0559], ["S", 0.1093, 0.4543, 0.9956], ["S", 0.1093, 0.4541, 0.1168], ["W", 0.4425, 0.2873, 0.0557], ["S", 0.1095, 0.9547, 0.9958], ["S", 0.1092, 0.9544, 0.1171], ["W", 0.6089, 0.621, 0.0557], ["S", 0.2754, 0.2873, 0.9955], ["S", 0.2768, 0.288, 0.1167], ["W", 0.7757, 0.9541, 0.0557], ["S", 0.4421, 0.6207, 0.9952], ["S", 0.4428, 0.6213, 0.1167], ["W", 0.6093, 0.1208, 0.056], ["S", 0.2756, 0.7876, 0.9955], ["S", 0.2763, 0.7877, 0.1168], ["W", 0.7766, 0.4543, 0.0559], ["S", 0.4424, 0.1205, 0.9953], ["S", 0.4427, 0.121, 0.1165], ["W", 0.9429, 0.7874, 0.0563], ["S", 0.6096, 0.4542, 0.9952], ["S", 0.6096, 0.455, 0.1159], ["W", 0.9424, 0.2875, 0.0561], ["S", 0.6091, 0.9543, 0.9952], ["S", 0.6093, 0.9538, 0.1163], ["Mg", 0.9919, 0.7066, 0.3045], ["Ta", 0.0006, 0.4662, 0.7339], ["O", 0.4238, 0.3015, 0.5512], ["Ta", 0.3277, 0.2866, 0.7407], ["O", 0.47, 0.2366, 0.7562], ["Mg", 0.3657, 0.5724, 0.682], ["O", 0.9284, 0.5486, 0.4823], ["O", 0.5245, 0.6156, 0.5384], ["O", 0.8279, 0.4983, 0.7535], ["O", 0.6759, 0.2465, 0.4263], ["Ta", 0.6224, 0.5639, 0.6053], ["O", 0.7049, 0.5347, 0.3137], ["O", 0.7318, 0.5327, 0.5551], ["Mg", 0.396, 0.7717, 0.4318], ["Ta", 0.1755, 0.0513, 0.3436], ["O", 0.2185, 0.445, 0.2704], ["O", 0.2324, 0.2699, 0.6758], ["O", 0.4343, 0.4797, 0.738], ["O", 0.4925, 0.6585, 0.439], ["O", 0.8174, 0.7959, 0.5216], ["O", 0.5414, 0.5618, 0.2503], ["O", 0.5319, 0.3148, 0.2311], ["O", 0.9514, 0.8208, 0.8744], ["O", 0.8259, 0.3092, 0.6982], ["O", 0.8874, 0.2592, 0.4954], ["O", 0.0984, 0.0171, 0.4155], ["O", 0.0767, 0.1268, 0.602], ["O", 0.0004, 0.027, 0.3227], ["Ta", 0.5238, 0.1227, 0.3829], ["O", 0.4392, 0.7781, 0.2674], ["O", 0.1757, 0.8933, 0.3186], ["O", 0.4287, 0.4676, 0.6292], ["Ta", 0.3793, 0.0224, 0.7383], ["O", 0.3635, 0.9327, 0.7981], ["Mg", 0.3017, 0.7428, 0.7677], ["O", 0.9314, 0.2896, 0.2778], ["Ta", 0.8562, 0.818, 0.8126], ["Ta", 0.2495, 0.8393, 0.5198], ["O", 0.1988, 0.2425, 0.79], ["Ta", 0.0959, 0.0354, 0.6623], ["O", 0.1392, 0.335, 0.3675], ["O", 0.3885, 0.7172, 0.6298], ["Mg", 0.1966, 0.6989, 0.6433], ["O", 0.8912, 0.7444, 0.251], ["O", 0.659, 0.9551, 0.5194], ["O", 0.3163, 0.0428, 0.5067], ["O", 0.1265, 0.7305, 0.5731], ["O", 0.6878, 0.7459, 0.6192], ["O", 0.4357, 0.4717, 0.3449], ["Mg", 0.7224, 0.4014, 0.4894], ["Ta", 0.87, 0.6582, 0.7097], ["O", 0.8739, 0.9913, 0.8072], ["O", 0.202, 0.3728, 0.5583], ["Mg", 0.8144, 0.9553, 0.3688], ["O", 0.0965, 0.1941, 0.2269], ["O", 0.6731, 0.6941, 0.8284], ["O", 0.6115, 0.2006, 0.5194], ["Ta", 0.5941, 0.962, 0.2733], ["O", 0.0044, 0.6211, 0.6779], ["O", 0.7132, 0.7681, 0.3343], ["O", 0.181, 0.508, 0.4485], ["O", 0.5759, 0.2655, 0.3311], ["Mg", 0.4903, 0.8677, 0.6815], ["O", 0.9673, 0.8409, 0.6554], ["Mg", 0.7572, 0.6384, 0.3801], ["O", 0.8308, 0.0842, 0.424], ["Ta", 0.5213, 0.3848, 0.2985], ["Mg", 0.7893, 0.8862, 0.6739], ["Ta", 0.4562, 0.1385, 0.5651], ["O", 0.7134, 0.2231, 0.8138], ["O", 0.0632, 0.8437, 0.5007], ["O", 0.2245, 0.0589, 0.72], ["O", 0.0997, 0.6143, 0.2956], ["Ta", 0.7206, 0.725, 0.2658], ["O", 0.0464, 0.1077, 0.5003], ["Ta", 0.9673, 0.93, 0.4733], ["Ta", 0.2826, 0.2899, 0.5991], ["O", 0.9814, 0.3245, 0.7762], ["O", 0.6811, 0.9784, 0.6532], ["O", 0.1053, 0.6198, 0.7862], ["O", 0.7429, 0.0423, 0.3196], ["O", 0.9763, 0.7763, 0.7679], ["O", 0.725, 0.8949, 0.2408], ["O", 0.5289, 0.9788, 0.4296], ["Ta", 0.7105, 0.1031, 0.4738], ["O", 0.7983, 0.818, 0.4277], ["O", 0.2123, 0.7734, 0.444], ["O", 0.9782, 0.4358, 0.3822], ["O", 0.9671, 0.0594, 0.7014], ["O", 0.2995, 0.8542, 0.6982], ["Mg", 0.9171, 0.1023, 0.2707], ["Mg", 0.9311, 0.6918, 0.551], ["O", 0.4737, 0.9779, 0.3283], ["Ta", 0.0403, 0.5977, 0.4253], ["Mg", 0.4006, 0.5924, 0.2889], ["O", 0.5638, 0.082, 0.7139], ["O", 0.8697, 0.2288, 0.6011], ["O", 0.3569, 0.1182, 0.3993], ["Mg", 0.6717, 0.2951, 0.7484], ["O", 0.3528, 0.738, 0.5128], ["O", 0.5917, 0.0877, 0.2255], ["O", 0.4057, 0.9442, 0.5724], ["Mg", 0.994, 0.2921, 0.4282], ["Mg", 0.5069, 0.8097, 0.5679], ["O", 0.3211, 0.3655, 0.4516], ["O", 0.3109, 0.2083, 0.3078], ["O", 0.1672, 0.5208, 0.6981], ["Mg", 0.9954, 0.2195, 0.5502], ["Ta", 0.0737, 0.4324, 0.3113], ["O", 0.7548, 0.7506, 0.7302], ["Mg", 0.2704, 0.1664, 0.4622], ["Mg", 0.3101, 0.5309, 0.5099], ["Mg", 0.2905, 0.7843, 0.3133], ["O", 0.9547, 0.6746, 0.3824], ["Ta", 0.3111, 0.4749, 0.3982], ["Mg", 0.0005, 0.1584, 0.7712], ["O", 0.7039, 0.5314, 0.6651], ["O", 0.667, 0.5334, 0.4493], ["O", 0.2931, 0.1111, 0.6171], ["Mg", 0.5684, 0.6625, 0.766], ["Ta", 0.6479, 0.6746, 0.4797], ["O", 0.3175, 0.644, 0.3618], ["O", 0.4564, 0.7342, 0.7371], ["O", 0.591, 0.2056, 0.6211], ["Ta", 0.7319, 0.1706, 0.6474], ["H", 0.15, 0.2952, 0.2385], ["H", 0.582, 0.1717, 0.2258], ["H", 0.1637, 0.1621, 0.2309], ["H", 0.5418, 0.3706, 0.2008], ["H", 0.8112, 0.2439, 0.8116], ["H", 0.9133, 0.8025, 0.9088], ["H", 0.0561, 0.6685, 0.7973], ["H", 0.6568, 0.1258, 0.8237]]}, "definitions": "The barrier for holes is the channel's valence edge less the insulator's, and that for electrons is the insulator's conduction edge less the channel's. By our own rule, the glass's valence edge passes over one filled level for every 20 anions, which in oxides usually puts it 0.2 to 0.7 eV under the highest, and with nitrogen can put it further. Its conduction edge passes over up to as many empty levels that are spread over fewer than ten atoms.", "run_times": ["r²SCAN and HSE06 on the channel in our DFT code, 2 runs (3 to 12 atoms): 22 to 28 s each on 16 vCPUs (AMD EPYC, Intel Xeon).", "melt, quench and vibrations of the glass with PET-MAD, 6 runs (110 atoms): 1,496 to 3,610 s each on 4 vCPUs (AMD EPYC).", "r²SCAN relaxation of the glass in our DFT code, 6 runs (110 atoms): 138 to 618 s each on 16 vCPUs (AMD EPYC, Intel Xeon).", "levels of the glass in our DFT code, once with HSE06 and twice with dielectric-dependent PBE0, 6 runs (110 atoms): 251 to 332 s each on 16 vCPUs (AMD EPYC).", "melt and quench of the film with PET-MAD, 16 runs (133 atoms): 2,240 to 2,686 s each on 4 vCPUs (AMD EPYC).", "relaxation of the sheet on the film with PET-MAD and D3, 16 runs (169 atoms): 433 to 660 s each on 4 vCPUs (AMD EPYC).", "r²SCAN+rVV10 relaxation of the stack in our DFT code, 16 runs (169 atoms): 65 to 116 s each on 16 vCPUs (AMD EPYC, Intel Xeon)."]}